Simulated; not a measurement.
{"formula": "CeGdAs", "space_group": "I4/mmm", "property": "electric field gradients and quadrupole couplings", "method": {"name": "r²SCAN", "program": "dft", "known_error": "In our tests on 74 crystals, none a known magnet or with a U, 83 quadrupole couplings lay typically 10% from the measured ones, but small ones can be far off, and in four salts with nearly degenerate d orbitals Fe's Mössbauer splittings were mostly 1.6 to 3 times too large."}, "notes": ["The gradients are for atoms at rest. Vzz is the tensor's principal value of largest size. A coupling is the size of eQVzz/h, for the isotope's tabulated quadrupole moment Q (Stone, IAEA, INDC(NDS)-0833, 2021).", "Spin–orbit coupling is left out, which can move the gradients at and beside Ce and Gd. In our tests it moved some heavy elements' by next to nothing, and Bi's in Bi₂Se₃ by over half.", "The gradient at Gd is less sure than the known error says: in our tests on three metals, Gd's was 0.4 to 1.6 times the measured one.", "The remaining notes are on the crystal's structure and ground state.", "r²SCAN leaves the 4f electron of trivalent Ce at the Fermi level, which can make an insulator a metal. A partly filled 4f shell has several states in r²SCAN, and a calculation can end in one that is up to 0.1 eV per atom above the lowest.", "r²SCAN can give a metal moments that are too large, or that the real one lacks, and can choose the wrong order."], "caution": "Some of these results are doubtful; see the notes after them.", "values": {"sites": {"Ce": {"Vzz_1e21_V_per_m2": null}, "Gd": {"Vzz_1e21_V_per_m2": -3.29, "asymmetry": 0.06, "isotope": "155Gd", "quadrupole_coupling_size_MHz": 101, "highest_NQR_line_MHz": 50.5}, "As": {"Vzz_1e21_V_per_m2": 1.33, "asymmetry": 0.02, "Vzz_axis": "along c (towards a neighbouring Gd)", "isotope": "75As", "quadrupole_coupling_size_MHz": 10.0, "highest_NQR_line_MHz": 5.02}}}, "structure": {"cell": {"a": 4.166, "c": 16.984}, "sites": [["Ce", "4c", 0, 0.5, 0], ["Gd", "4e", 0, 0, 0.1819], ["As", "4e", 0, 0, 0.361]], "relaxed_in": "r²SCAN", "starting_structure": "a guess, made by putting other elements into another crystal's structure, and relaxing or resizing it with learned potentials"}, "ground_state": {"method": "r²SCAN", "program": "dft", "energy_above_hull_meV_per_atom": 0, "magnetic_order": "ferrimagnetic"}, "notes_on_the_results": {"notes": ["In 10²¹ V/m², Vzz comes out as −26.5 (asymmetry 0.41) at Ce. That isn't given as a value, since the f shell may be partly filled, and this calculation can't be relied on for which of its orbitals are filled.", "At Gd, a coarser mesh of k-points may change the gradient by up to a quarter, or by 0.04 × 10²¹ V/m² where it is small.", "The gradients are those of the magnetic state, whose order, uneven filling of the orbitals or slight distortion can give a site a gradient or an asymmetry that the structure's symmetry forbids. Where it makes a site's atoms differ, the largest is given. Vzz runs from −26.5 to −24.6 at Ce. An NQR line leaves out the hyperfine field of that order, which would split it."]}, "run_times": {"this_property": ["r²SCAN single point with electric field gradients (6 atoms, 2,700 k-points, spin-polarised): 8.8 min on 32 vCPUs (Intel Xeon).", "r²SCAN single point with electric field gradients (6 atoms, 1,600 k-points, spin-polarised): 3.6 min on 16 vCPUs (Intel Xeon).", "r²SCAN single point (6 atoms, 576 k-points, spin-polarised): 1.7 min on 16 vCPUs (AMD EPYC).", "Together these used 6.1 vCPU-hours."]}}